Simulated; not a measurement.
{"formula": "MgNiP", "space_group": "P-62m", "property": "orbital make-up of the electronic states", "method": {"name": "r²SCAN, with Löwdin's projections of the states", "program": "our DFT code", "known_error": "In our tests on 61 crystals, our DFT code and VASP agreed within 0.05 eV on a centre and 1 point on a share nine times in ten, but another choice of orbitals often changes a share by 10 to 60% of itself, and typically moves a centre by 0.1 eV, or by 0.3 for an early metal's d and 0.7 for a metal's p."}, "notes": ["Our DFT code projects the states on free atoms' orbitals, made orthogonal by Löwdin's method, and our own script averages over energy, so counts and shares are approximate.", "A shell's centre is the mean energy of the middle 80% of its filled states, over all its element's atoms, and its marks are the means around their 10% and 90% points. Its count includes its share of the bonds, so a formally empty shell has one too.", "Energies are from the Fermi level, and states are counted down to −12 eV, or −17 for P 3p. A shell may have gaps between its marks, so its centre is a mean and needn't be a level. Weight in a distant band can pull a mark far out, and the centre too.", "Densities of states are of both spins, and are converged to about 5%, except beside narrow peaks and in dips. Those at the Fermi level are averaged over about 0.1 eV, so beside a steep edge they take in its tail.", "The rest of the states lies in shells that aren't named, such as most elements' outer s, or in no orbital, as between the atoms. Most metals' empty p shells aren't projected on, so their neighbours' counts and shares take in part of that weight."], "structure": {"cell": {"a": 6.106, "c": 3.725}, "sites": [["Mg", "3f", 0.4222, 0, 0], ["Ni", "3g", 0.7606, 0, 0.5], ["P", "1a", 0, 0, 0], ["P", "2d", "1/3", "2/3", 0.5]], "relaxed_in": "r²SCAN", "starting_structure": "a calculated one from the Alexandria database"}, "values": {"filled_shells": {"Ni 3d": {"electrons_per_atom": 8.9, "centre_eV": -2.26, "lower_mark_eV": -4.3, "upper_mark_eV": -1.0}, "P 3p": {"electrons_per_atom": 4.5, "centre_eV": -4.48, "lower_mark_eV": -6.8, "upper_mark_eV": -1.2}}, "states_at_the_fermi_level_per_eV_per_atom": 0.47, "mean_states_per_eV_per_atom_in_ranges_from_the_fermi_level": {"−1.5 to 0 eV": 0.55, "−0.3 to 0 eV": 0.39, "0 to 0.3 eV": 0.51, "0 to 1.5 eV": 0.22}, "shares_at_the_fermi_level_percent": {"Ni 3d": 59, "P 3p": 30, "the rest": 11}, "states_at_the_fermi_level_per_eV_per_atom_of_its_element": {"Ni 3d": 0.83, "P 3p": 0.42}}, "ground_state": {"method": "r²SCAN", "program": "our DFT code", "energy_above_hull_meV_per_atom": 47, "magnetic_order": "none"}, "notes_on_the_results": {"notes": ["Within 1.5 eV of the Fermi level the density of states, per eV and atom and averaged over about 0.1 eV, is highest (0.97) at the lower end of that range. Within 1.5 eV of the Fermi level it is lowest (0.009) at the upper end of that range.", "The remaining notes are on the crystal's structure and ground state.", "Another structure of this formula, one from OQMD in space group Pnma, lies 24 meV per atom below the crystal."]}, "run_times": {"this_property": ["Our DFT code, r²SCAN single point with density of states (9 atoms, 490 k-points, 3,042-point k-mesh for the density of states): 18 s on 16 vCPUs (Intel Xeon)."]}}